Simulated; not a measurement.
{"formula": "V10Ga6N", "space_group": "P-31m", "property": "orbital make-up of the electronic states", "method": {"name": "r²SCAN, with Löwdin's projections of the states", "program": "our DFT code", "known_error": "In our tests on 61 crystals, our DFT code and VASP agreed within 0.05 eV on a centre and 1 point on a share nine times in ten, but another choice of orbitals often changes a share by 10 to 60% of itself, and typically moves a centre by 0.1 eV, or by 0.3 for an early metal's d and 0.7 for a metal's p."}, "notes": ["Our DFT code projects the states on free atoms' orbitals, made orthogonal by Löwdin's method, and our own script averages over energy, so counts and shares are approximate.", "A shell's centre is the mean energy of the middle 80% of its filled states, over all its element's atoms, and its marks are the means around their 10% and 90% points. Its count includes its share of the bonds, so a formally empty shell has one too.", "What a shell has below the lowest energy that is counted, as in the 2s bands of N, O and F, is left out, so its count can be short.", "Energies are from the Fermi level, and states are counted down to −12 eV, or −17 for Ga 4s. A shell may have gaps between its marks, so its centre is a mean and needn't be a level. Weight in a distant band can pull a mark far out, and the centre too.", "Densities of states are of both spins, and are converged to about 5%, except beside narrow peaks and in dips. Those at the Fermi level are averaged over about 0.1 eV, so beside a steep edge they take in its tail.", "The rest of the states lies in shells that aren't named, such as most elements' outer s, or in no orbital, as between the atoms. Most metals' empty p shells aren't projected on, so their neighbours' counts and shares take in part of that weight.", "The remaining notes are on the crystal's structure and ground state.", "r²SCAN can give a metal moments that are too large, or that the real one lacks, and can choose the wrong order."], "values": {"filled_shells": {"V 3d": {"electrons_per_atom": 3.9, "centre_eV": -1.62, "lower_mark_eV": -4.5, "upper_mark_eV": -0.4}, "Ga 4s": {"electrons_per_atom": 1.1, "centre_eV": -7.01, "lower_mark_eV": -9.1, "upper_mark_eV": -3.5}, "Ga 4p": {"electrons_per_atom": 2.5, "centre_eV": -2.89, "lower_mark_eV": -6.7, "upper_mark_eV": -0.9}, "N 2p": {"electrons_per_atom": 4.1, "centre_eV": -5.8, "lower_mark_eV": -6.8, "upper_mark_eV": -3.9}}, "states_at_the_fermi_level_per_eV_per_atom": 0.43, "mean_states_per_eV_per_atom_in_ranges_from_the_fermi_level": {"−1.5 to 0 eV": 0.93, "−0.3 to 0 eV": 0.71, "0 to 0.3 eV": 0.42, "0 to 1.5 eV": 0.93}, "shares_at_the_fermi_level_percent": {"V 3d": 90, "Ga 4p": 6, "the rest": 3}, "states_at_the_fermi_level_per_eV_per_atom_of_its_element": {"V 3d": 0.66, "Ga 4s": 0.006, "Ga 4p": 0.07, "N 2p": 0.018}}, "structure": {"cell": {"a": 7.305, "c": 4.856}, "sites": [["V", "2c", "1/3", "2/3", 0], ["V", "2d", "1/3", "2/3", 0.5], ["V", "6k", 0.2265, 0, 0.2457], ["Ga", "6k", 0.4035, 0, 0.745], ["N", "1a", 0, 0, 0]], "relaxed_in": "r²SCAN", "starting_structure": "a calculated one from the Alexandria database"}, "ground_state": {"method": "r²SCAN", "program": "our DFT code", "energy_above_hull_meV_per_atom": 0, "magnetic_order": "ferrimagnetic"}, "notes_on_the_results": {"notes": ["Within 1.5 eV of the Fermi level the density of states, per eV and atom and averaged over about 0.1 eV, is highest (1.51) at +1.00 eV. Within 1.5 eV of the Fermi level it is lowest (0.41) at +0.05 eV."]}, "run_times": {"this_property": ["Our DFT code, r²SCAN single point with density of states (17 atoms, 288 k-points, 1,694-point k-mesh for the density of states, spin-polarised): 90 s on 16 vCPUs (AMD EPYC)."]}}